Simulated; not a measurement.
{"formula": "NiGeTe", "space_group": "Pmn2_1", "property": "plasma frequency and Fermi velocity", "method": {"name": "r²SCAN", "program": "The DFT code and BoltzTraP2 26.3.1", "known_error": "In our tests on 28 metals, its plasma frequencies missed the measured ones by 13% in the median and were mostly too high, most of all in the magnets Fe and FeSn, at 1.7 and 2.6 times the measured."}, "notes": ["BoltzTraP2 interpolated the bands from 300 irreducible k-points. The sums over the Fermi surface are at 300 K, without spin–orbit coupling. The plasma frequency is Drude's, unscreened. All electrons are taken to have one mean free path λ, which isn't calculated. Correlations that make electrons heavier are left out."], "structure": {"cell": {"a": 3.73, "b": 5.052, "c": 6.086}, "sites": [["Ni", "2a", 0, 0.236, 0], ["Ge", "2a", 0, 0.0254, 0.3535], ["Te", "2a", 0, 0.4546, 0.6282]], "relaxed_in": "r²SCAN", "starting_structure": "a calculated one from the Alexandria database"}, "values": {"plasma_frequency_eV": 3.71, "rms_fermi_velocity_1e5_m_per_s": 5.02, "resistivity_times_mean_free_path_1e-16_ohm_m2": 19.5, "lowest_plasma_frequency_eV": 3.01, "highest_plasma_frequency_eV": 4.38, "resistivity_times_mean_free_path_along_best_axis_1e-16_ohm_m2": 15.5, "resistivity_times_mean_free_path_along_worst_axis_1e-16_ohm_m2": 27.5}, "ground_state": {"method": "r²SCAN", "program": "dft", "energy_above_hull_meV_per_atom": 61, "magnetic_order": "none"}, "notes_on_the_results": {"notes": ["The plasma frequency is 4.38 eV along a, 3.61 along c and 3.01 along b, with a root mean square of 3.71. On their own k-mesh, these sums have 0.40 states per eV and atom at the Fermi level.", "The resistivity times λ is 15.5 × 10⁻¹⁶ Ω m² along a, 19.0 along c and 27.5 along b, with a harmonic mean of 19.5.", "The remaining notes are on the crystal's structure and ground state.", "Another structure of this formula, one built by analogy in space group Pbca, lies 35 meV per atom below the crystal."]}, "run_times": {"this_property": ["r²SCAN single point with band energies (6 atoms, 400 k-points, bands at 120 k-points): 12 s on 4 vCPUs (AMD EPYC).", "r²SCAN single point with band energies, 2 runs (6 atoms, 400 k-points): 8 s (bands at 300 k-points) and 11 s (bands at 320 k-points) on 16 vCPUs (AMD EPYC).", "BoltzTraP2, band interpolation and Boltzmann transport, 2 runs (6 atoms): 6 s (5 bands, 120 irreducible k-points) and 6 s (6 bands, 300 irreducible k-points) on 4 vCPUs (AMD EPYC).", "Together these used 6.7 vCPU-minutes."]}}